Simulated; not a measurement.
{"material": "amorphous Nb₇₁La₂₉ oxide", "nominal_atomic_percent": {"La": 9.03, "Nb": 22.12, "O": 68.85}, "how_its_cells_were_made": "The learned potential PET-MAD-S 1.6 cooled 6 melts of about 100 atoms (starting temperature 3600 to 4000 K) at 79 to 89 K/ps, with its pressure corrected to DFT's, to 45% of their starting temperature, and then to 300 K in a few ps. VASP, in r²SCAN+rVV10 without spin, then relaxed each glass's atoms and volume at 0 K. Springs kept the hot anions from pairing. So fast a quench leaves more disorder than a real glass has, and the composition may really crystallise or unmix.", "cell": "Number 3 of 6. One cell's values scatter about the glass's.", "atoms_in_the_cell": {"La": 9, "Nb": 23, "O": 71}, "structure": {"method": "A learned potential's quench, last relaxed in r²SCAN+rVV10 by our DFT code.", "cubic_cell_side_angstrom": 11.235, "positions_angstrom": {"La": [[10.61, 0.06, 8.8], [9.57, 7.13, 3.28], [6.65, 7.14, 10.25], [7.67, 9.8, 5.67], [5.75, 3.14, 0.44], [0.01, 6.7, 10.38], [4.97, 4.08, 4.71], [1.24, 2.79, 10.81], [3.11, 9.79, 8.92]], "Nb": [[8.89, 4.74, 0.88], [3.45, 0.48, 0.78], [8.62, 1.12, 0.16], [9.28, 4.01, 9.23], [8.28, 5.97, 6.42], [4.01, 9.9, 5.56], [5.12, 7.21, 7.01], [3.79, 8.55, 1.05], [6.51, 10.78, 9.66], [5.38, 0.74, 3.82], [2.01, 2.64, 7.05], [10.48, 10.61, 3.56], [3.15, 5.08, 1.69], [0.43, 5.62, 7.14], [5.34, 2.01, 7.97], [10.8, 8.64, 6.82], [1.7, 2.1, 3.38], [7.29, 9.48, 1.85], [8.23, 2.14, 6.8], [2.06, 6.95, 4.26], [9.34, 2.86, 3.46], [0.8, 9.8, 0.38], [3.22, 5.45, 9.59]], "O": [[1.85, 6.43, 8.72], [4.35, 7.71, 10.73], [3.86, 2.45, 6.76], [0.66, 7.13, 3.16], [6.31, 2.33, 3.8], [6.65, 10.7, 3.32], [7.08, 6.93, 7.58], [8.6, 10.93, 1.33], [3.46, 2.28, 3.91], [5.35, 8.92, 1.97], [9.84, 6.36, 1.03], [4.31, 10.3, 11.01], [5.57, 0.04, 5.66], [4.39, 6.01, 5.93], [11.12, 4.49, 8.64], [8.18, 3.05, 10.43], [1.98, 3.64, 1.94], [6.4, 2.82, 6.52], [7.03, 0.95, 8.07], [0.78, 0.4, 3.71], [3.73, 10.88, 3.98], [8.46, 11.15, 9.81], [10.87, 9.52, 5.06], [9.54, 2.24, 8.18], [10.44, 1.28, 10.92], [7.74, 7.74, 1.82], [1.16, 1.72, 8.41], [4.71, 4.31, 2.33], [3.16, 7.02, 2.06], [1.34, 2.07, 5.48], [8.54, 2.65, 1.59], [2.8, 5.27, 3.83], [2.58, 9.98, 1.58], [5.53, 3.23, 9.24], [1.81, 1.22, 1.63], [8.77, 0.6, 6.04], [8.79, 5.73, 9.86], [6.09, 9.24, 8.71], [8.74, 9.41, 3.49], [8.99, 4.75, 2.84], [3.08, 10.84, 6.78], [4.83, 1.02, 1.87], [10.57, 7.1, 8.0], [4.28, 5.0, 11.23], [2.75, 3.82, 8.95], [3.54, 1.98, 10.96], [7.19, 5.55, 5.09], [6.62, 0.97, 11.11], [9.39, 9.63, 7.46], [11.16, 3.06, 3.42], [1.6, 11.13, 10.51], [8.81, 3.11, 5.21], [3.07, 8.47, 4.52], [5.66, 8.62, 5.7], [9.07, 7.59, 5.7], [7.12, 5.18, 0.57], [4.8, 0.4, 8.91], [8.27, 4.36, 7.61], [1.81, 8.31, 11.1], [10.43, 4.1, 11.05], [6.96, 9.44, 11.14], [4.81, 6.21, 8.71], [10.22, 5.26, 6.05], [3.67, 8.36, 7.22], [11.03, 9.67, 2.03], [9.41, 0.96, 3.5], [1.78, 4.49, 6.52], [1.01, 7.12, 5.93], [1.9, 5.34, 11.18], [0.81, 9.55, 7.82], [10.69, 9.26, 10.5]]}}, "density": {"method": "The volume that VASP's r²SCAN+rVV10 gave after the learned potential's quench.", "known_error": "It was 4% from the measured density (root mean square) in 45 oxide glasses and dense films.", "g_per_cm3": 5.3}, "thermal_conductivity": {"method": "Calculated by the harmonic theory of Allen and Feldman, in r²SCAN+rVV10 without spin, by our plane-wave PAW DFT code. That relaxed the cell's atoms again at its volume, to 0.003 eV/Å, and found its force constants by perturbation theory, at 500 eV and Γ. They were interpolated to 4×4×4 wavevectors, with the long-ranged forces of the Born charges. A mode's diffusivity sums its couplings to the others by the heat flux, and we gave that sum's delta function a Gaussian's standard deviation of 1 meV, which is four spacings of the lower half of the modes. The modes have Bose–Einstein statistics, and the structure is frozen at every temperature. Anharmonicity, the long free paths of sound waves, any electrons' heat and a film's interfaces are left out.", "known_error": "It usually reads low, and it failed its check on films. For about 55 bulk oxide glasses at room temperature, it gave a median 0.8 of the measured value, and 0.65 to 1.1 for eight in ten. About a quarter of those were measured as diffusivities, which we multiplied by our own heat capacities. For 19 oxide and nitride films the median was 0.8 too, but that range was 0.5 to 1.6, and it predicted the changes between one laboratory's films no better than assuming none. In–Zn and In–Ga–Zn oxides read 0.45 to 0.75, and no oxide of Hf or Zr could be checked. Other temperatures are nearly unchecked, and the cold values can be much lower still, as Si₃N₄'s was at 100 K.", "cautions": ["Some of these results are doubtful; see the notes after them."], "at_300_k_w_per_m_k": 0.814, "along_x_y_and_z_at_300_k_w_per_m_k": [0.753, 0.818, 0.87], "by_temperature_w_per_m_k": {"100 K": 0.438, "150 K": 0.586, "200 K": 0.689, "250 K": 0.762, "300 K": 0.814, "400 K": 0.88, "500 K": 0.918, "600 K": 0.94}, "notes_on_the_results": {"cautions": ["In this cell, some interpolated modes away from Γ are imaginary, and are left out.", "In this cell, halving or doubling the Gaussian changes the value at 100 K by 11%."]}}, "dielectric_response": {"method": "Perturbation theory in r²SCAN+rVV10 by our DFT code, on a shifted 2×2×2 mesh, with the ions' part from the harmonic modes at Γ. One soft mode can dominate that part in a cell.", "known_error": "These weren't themselves checked against measurements. In 356 oxide cells both constants were a median 2% above those of a method in VASP, whose static constant erred by about 25% against measured oxides. That one was 1.6 to 1.8 times too high for five of nine films with much La or Zr, and only 0.4 to 0.6 of the four highest measured constants, those of Nb₂O₅, SrTa₂O₆, LaLuO₃ and a bismuth borate.", "electronic_dielectric_constant": 4.63, "static_dielectric_constant": 26.7, "mean_born_charges_e": {"La": 4.58, "Nb": 5.86, "O": -2.48}}, "run_times": ["r²SCAN+rVV10 relaxation, perturbation theory with a field and Allen–Feldman sums in our DFT code (103 atoms): 701 s on 16 vCPUs (AMD EPYC)."]}